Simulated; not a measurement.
{"formula": "LaFeSi", "space_group": "P4/nmm", "property": "shifts of the vibrations at Γ with pressure", "method": {"name": "harmonic modes at Γ, from force constants by displacements in r²SCAN, in cells with 2% less and more volume, with the shape and atoms relaxed, in the same magnetic order", "program": "The DFT code, with our own scripts for the modes and their slopes", "known_error": "In our only test on a metal, Sb, the slope was nearly twice the measured one, while in 14 insulators without moments, half of 62 measured slopes, all under 10 cm⁻¹ per GPa, were met within 0.4."}, "notes": ["A Grüneisen parameter is −d ln ν/d ln V, and a slope is that times the frequency over the bulk modulus, both at zero pressure and 0 K.", "In our tests, two codes' Grüneisen parameters differed by up to 0.15 for lines above 170 cm⁻¹, and mostly by up to 0.4 for those from 90 to 150, and none under 90 was compared. For a line near 90 cm⁻¹ that pressure softens fast, they were −5.9 and −4.4.", "In our tests on 20 non-magnetic metals in r²SCAN, 1.5 times the k-points along each axis changed the highest line's Grüneisen parameter by 3% or less in 18, and by 10 and 14% in the other two.", "The magnetic order lowers the symmetry, and so splits some lines. Their means are given.", "The k-points can move a metal's low modes far: in our tests a denser mesh raised one by half in one metal, and made a large imaginary one real in another.", "The remaining notes are on the crystal's structure and ground state.", "r²SCAN puts the magnetic metals Cr, Fe and Co too low in energy beside many of their compounds, so one that has been made can seem unstable, most of all where that element is among its competing phases.", "r²SCAN can give a metal moments that are too large, or that the real one lacks, and can choose the wrong order."], "caution": "Some of these results are doubtful; see the notes after them.", "structure": {"origin_choice": 2, "cell": {"a": 4.194, "c": 7.048}, "sites": [["La", "2c", 0.25, 0.25, 0.3192], ["Fe", "2a", 0.75, 0.25, 0], ["Si", "2c", 0.25, 0.25, 0.8272]], "relaxed_in": "r²SCAN", "starting_structure": "a calculated one from the Materials Project"}, "values": {"highest_mode_slope_cm-1_per_GPa": 5.6, "highest_mode_gruneisen_parameter": 1.06, "least_gruneisen_parameter_of_modes_from_50_cm-1": 0.67, "modes": [{"frequency_cm-1": 95, "symmetry": "Eg", "allowed_in": "Raman", "gruneisen_parameter": 0.8, "slope_cm-1_per_GPa": 1.3, "kinetic_energy_and_motion": "La 96%"}, {"frequency_cm-1": 101, "symmetry": "A1g", "allowed_in": "Raman", "gruneisen_parameter": 2.0, "slope_cm-1_per_GPa": 3.2, "kinetic_energy_and_motion": "La 99%"}, {"frequency_cm-1": 147, "symmetry": "Eu", "allowed_in": "infrared", "gruneisen_parameter": 0.8, "slope_cm-1_per_GPa": 1.9, "kinetic_energy_and_motion": "Fe 56%, La 36%"}, {"frequency_cm-1": 148, "symmetry": "Eg", "allowed_in": "Raman", "gruneisen_parameter": 1.0, "slope_cm-1_per_GPa": 2.4, "kinetic_energy_and_motion": "Fe 80%, Si 18%"}, {"frequency_cm-1": 154, "symmetry": "A2u", "allowed_in": "infrared", "gruneisen_parameter": 0.9, "slope_cm-1_per_GPa": 2.4, "kinetic_energy_and_motion": "Fe 45%, La 38%, Si 18%"}, {"frequency_cm-1": 190, "symmetry": "B1g", "allowed_in": "Raman", "gruneisen_parameter": 0.67, "slope_cm-1_per_GPa": 2.1, "kinetic_energy_and_motion": "Fe 100%"}, {"frequency_cm-1": 228, "symmetry": "A1g", "allowed_in": "Raman", "gruneisen_parameter": 1.12, "slope_cm-1_per_GPa": 4.1, "kinetic_energy_and_motion": "Si 99%; stretches Fe–Si"}, {"frequency_cm-1": 297, "symmetry": "A2u", "allowed_in": "infrared", "gruneisen_parameter": 1.03, "slope_cm-1_per_GPa": 5.0, "kinetic_energy_and_motion": "Si 70%, Fe 30%; stretches Fe–Si"}, {"frequency_cm-1": 319, "symmetry": "Eu", "allowed_in": "infrared", "gruneisen_parameter": 1.12, "slope_cm-1_per_GPa": 5.8, "kinetic_energy_and_motion": "Si 80%, Fe 19%; stretches Fe–Si"}, {"frequency_cm-1": 324, "symmetry": "Eg", "allowed_in": "Raman", "gruneisen_parameter": 1.06, "slope_cm-1_per_GPa": 5.6, "kinetic_energy_and_motion": "Si 79%, Fe 19%; stretches Fe–Si"}], "bulk_modulus_GPa": 61, "percent_change_of_axes_for_1_percent_of_volume": {"a": 0.23, "c": 0.54}}, "ground_state": {"method": "r²SCAN", "program": "dft", "energy_above_hull_meV_per_atom": 62, "magnetic_order": "antiferromagnetic"}, "notes_on_the_results": {"notes": ["If it's really a metal, free electrons largely hide the infrared lines.", "A separate calculation of its harmonic spectrum, by frozen waves, found no imaginary mode at its own wavevectors.", "The remaining notes are on the crystal's structure and ground state.", "In its magnetic order, a distortion strains the crystal by up to 0.8%, which is averaged out in the structure that is given."]}, "run_times": {"this_property": ["r²SCAN relaxation in a fixed cell, 8 runs (12 atoms, 360 k-points, spin-polarised): from 24 s (2 steps) to 78 s (4 steps) on 16 vCPUs, summing to 5.6 min.", "r²SCAN finite-difference Γ-point phonons with their ground state, 3 runs (12 atoms, 360 k-points, spin-polarised): 15 to 19 min each on 16 vCPUs (AMD EPYC), summing to 50 min.", "Together these used 15 vCPU-hours."]}}